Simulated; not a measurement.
{"formula": "MgTiNi", "space_group": "P4/nmm", "property": "relaxed structure and formation energy", "method": {"name": "r²SCAN", "program": "dft", "known_error": "On alloys and other crystals with few anions or none in our tests, it missed measured formation enthalpies by 0.05 eV per atom and volumes by 1.5% on average. Its competing phases and elements may have used any of our builds. Put on one zero, their energies agreed within 0.13 meV per atom in nine of ten, but about one magnetic run in fifty ended in another state."}, "notes": ["A learned potential took the relaxation's first steps, and DFT finished it. No distortion of lower symmetry was looked for, except any that an order of spins or orbitals brings, so the crystal may be unstable against one.", "The hull is built from a list of measured and predicted phases of these elements, in the same method. Most of those were relaxed by a learned potential and then loosely by DFT, which in a few left the potential's cell as it was.", "In our tests the cohesive energies of 22 transition metals missed by 0.4 eV per atom on average, and a compound carries its elements' errors in proportion.", "The states at the Fermi level are averaged over about 0.1 eV.", "The formation energy is relative to hcp Mg, ω-Ti (lower in r²SCAN than its usual form) and ferromagnetic fcc Ni.", "Our list of phases has no other structure of this formula, so none was compared."], "values": {"formation_energy_eV_per_atom": -0.225, "energy_above_hull_meV_per_atom": 42, "cohesive_energy_eV_per_atom": 3.91, "band_gap_eV": 0.0, "states_at_fermi_level_per_eV_per_atom": 0.86, "unenhanced_sommerfeld_coefficient_mJ_per_K2_per_mol_of_atoms": 2.03, "density_g_per_cm3": 4.62, "volume_Å3_per_atom": 15.67, "magnetic_order": "none", "dimensions_of_bonding": 3, "is_polar": false, "nearest_neighbours_Å": {"Ti–Ni": 2.52, "Mg–Ni": 2.72}, "neighbours": {"Mg": "4 Ni at 2.72 Å, 8 Mg (4 at 3.01 and 4 at 3.25 Å) and 1 Ti at 3.04 Å", "Ti": "4 Ni at 2.52 Å, 8 Ti (4 at 2.79 and 4 at 3.01 Å) and 1 Mg at 3.04 Å", "Ni": "4 Ti at 2.52 Å, 4 Mg at 2.72 Å and 4 Ni at 3.01 Å"}, "lowest_mixture_of_other_formulas": [{"formula": "TiNi", "space_group": "Cmcm", "share_of_atoms": 0.667, "formation_energy_eV_per_atom": -0.4, "structure_is_from": "the Materials Project"}, {"formula": "Mg", "share_of_atoms": 0.333}], "energy_above_that_mixture_meV_per_atom": 42}, "structure": {"origin_choice": 2, "cell": {"a": 3.014, "c": 10.346}, "sites": [["Mg", "2c", 0.25, 0.25, 0.1187], ["Ti", "2c", 0.25, 0.25, 0.4127], ["Ni", "2c", 0.25, 0.25, 0.7177]], "relaxed_in": "r²SCAN", "before_relaxation": {"source": "a calculated one from the Alexandria database", "space_group": "P4/nmm", "origin_choice": 2, "cell": {"a": 3.024, "c": 10.491}, "sites": [["Mg", "2c", 0.25, 0.25, 0.1196], ["Ti", "2c", 0.25, 0.25, 0.4134], ["Ni", "2c", 0.25, 0.25, 0.7179]]}}, "notes_on_the_results": {"notes": ["The relaxed crystal is itself among the listed phases, one from Alexandria.", "No lower state came from starting with parallel or opposed spins. The first, coarse run had moments, which died in the relaxation."]}, "run_times": {"relaxation_and_ground_state": ["The learned potential PET-OMat, first guess at the structure, which DFT may not use (6 atoms): 7 s on 4 vCPUs (Intel Xeon).", "r²SCAN single point, 17 runs: from 4 s (6 atoms, 324 k-points, light settings) to 39 s (12 atoms, 192 k-points, spin-polarised, light settings) on 4 vCPUs, summing to 4.0 min.", "r²SCAN relaxation (6 atoms, 392 k-points, spin-polarised, 5 steps): 23 s on 4 vCPUs (AMD EPYC).", "r²SCAN relaxation (6 atoms, 392 k-points, spin-polarised, 5 steps): 11 s on 16 vCPUs (AMD EPYC).", "r²SCAN single point with band energies (6 atoms, 486 k-points, bands at 241 k-points): 15 s on 4 vCPUs (Intel Xeon Platinum 8488C).", "Together these used 22 vCPU-minutes."]}}